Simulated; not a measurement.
{"formula": "Zr3Pt4", "space_group": "R-3", "property": "relaxed structure and formation energy", "method": {"name": "r²SCAN", "program": "our DFT code", "known_error": "On alloys and other crystals with few anions or none in our tests, it missed measured formation enthalpies by 0.05 eV per atom and volumes by 1.5% on average."}, "notes": ["A learned potential took the relaxation's first steps, and DFT finished it. No distortion of lower symmetry was looked for, except any that an order of spins or orbitals brings, so the crystal may be unstable against one.", "The values with spin–orbit coupling rest on a further run, with no atom moved. All the others leave it out. In our tests on six compounds, our DFT code and VASP differed by 0.01 eV per atom on average in the coupling's effect on the formation energy.", "The hull is built from a list of measured and predicted phases of these elements, in the same method. Most of those were relaxed by a learned potential and then loosely by DFT, which in a few left the potential's cell as it was.", "In our tests the cohesive energies of 22 transition metals missed by 0.4 eV per atom on average, and a compound carries its elements' errors in proportion.", "The states at the Fermi level are averaged over about 0.1 eV.", "A label such as Pt1 counts that element's sites, in the structure's order.", "The formation energy is relative to ω-Zr (lower in r²SCAN than its usual form) and fcc Pt.", "Our list of phases has no other structure of this formula, so none was compared."], "values": {"formation_energy_eV_per_atom": -1.157, "energy_above_hull_meV_per_atom": 34, "cohesive_energy_eV_per_atom": 6.84, "band_gap_eV": 0.0, "states_at_fermi_level_per_eV_per_atom": 0.49, "unenhanced_sommerfeld_coefficient_mJ_per_K2_per_mol_of_atoms": 1.15, "density_g_per_cm3": 13.75, "volume_Å3_per_atom": 18.18, "magnetic_order": "none", "formation_energy_with_spin_orbit_eV_per_atom": -1.136, "band_gap_with_spin_orbit_eV": 0.0, "states_at_fermi_level_with_spin_orbit_per_eV_per_atom": 0.53, "dimensions_of_bonding": 3, "is_polar": false, "nearest_neighbours_Å": {"Zr–Pt": 2.72, "Pt–Pt": 2.77}, "neighbours": {"Zr": "9 Pt at 2.72 to 3.09 Å and 5 Zr (1 at 3.26, 2 at 3.55 and 2 at 3.65 Å)", "Pt1": "2 Pt at 2.77 Å and 6 Zr at 2.79 Å", "Pt2": "8 Pt (2 at 2.77 and 6 at 3.34 Å) and 6 Zr at 2.92 Å", "Pt3": "7 Zr at 2.72 to 3.09 Å and 4 Pt (1 at 2.82, 2 at 2.88 and 1 at 3.34 Å)"}, "lowest_mixture_of_other_formulas": [{"formula": "Zr7Pt10", "space_group": "Cmce", "share_of_atoms": 0.809, "formation_energy_eV_per_atom": -1.187, "structure_is_from": "the Materials Project"}, {"formula": "ZrPt", "space_group": "Cmcm", "share_of_atoms": 0.191, "formation_energy_eV_per_atom": -1.207, "structure_is_from": "the Materials Project"}], "energy_above_that_mixture_meV_per_atom": 34}, "structure": {"cell": {"a": 12.605, "c": 5.548}, "sites": [["Zr", "18f", 0.0432, 0.2158, 0.2275], ["Pt", "3a", 0, 0, 0], ["Pt", "3b", 0, 0, 0.5], ["Pt", "18f", 0.0539, 0.2703, 0.7109]], "relaxed_in": "r²SCAN", "before_relaxation": {"source": "a calculated one from the Materials Cloud three-dimensional crystals database, as copied in the data set Massive Atomic Diversity", "space_group": "R-3", "cell": {"a": 12.502, "c": 5.504}, "sites": [["Zr", "18f", 0.0438, 0.216, 0.2272], ["Pt", "3a", 0, 0, 0], ["Pt", "3b", 0, 0, 0.5], ["Pt", "18f", 0.054, 0.2699, 0.711]]}}, "notes_on_the_results": {"notes": ["The relaxed crystal is itself among the listed phases, one built by analogy.", "No lower state came from starting with parallel spins."]}, "run_times": {"relaxation_and_ground_state": ["Our DFT code, r²SCAN single point, 2 runs (14 atoms): 10 s (135 k-points, light settings) and 28 s (54 k-points, spin-polarised) on 4 vCPUs (AMD EPYC).", "Our DFT code, r²SCAN single point, 3 runs (14 atoms): from 13 s (432 k-points) to 15 s (135 k-points, spin-polarised, light settings) on 16 vCPUs, summing to 42 s.", "Our DFT code, r²SCAN relaxation (14 atoms, 175 k-points, 6 steps): 62 s on 16 vCPUs (Intel Xeon).", "Our DFT code, r²SCAN single point with band energies (14 atoms, 175 k-points, bands at 197 k-points): 30 s on 16 vCPUs (AMD EPYC).", "Our DFT code, r²SCAN single point with density of states (14 atoms, 112 k-points, 896-point k-mesh for the density of states): 18 s on 16 vCPUs (Intel Xeon).", "Our DFT code, r²SCAN+SOC single point with density of states (14 atoms, 112 k-points, 896-point k-mesh for the density of states): 6.7 min on 16 vCPUs (Intel Xeon).", "Together these used 2.5 vCPU-hours."]}}